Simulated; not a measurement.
{"step": "COOH* → COH* + O*", "face": "Cu(111)", "about": "Part of a network of reactions for the thermal atomic layer deposition of Cu on itself. The slab was cut from the crystal at rev-vdW-DF2's lattice (a = 3.608 Å), and is 6.2 Å thick, with its lowest 50% of atoms held. In rev-vdW-DF2's tests of this slab with Cl, CO and an adatom, a finer k-mesh than the energies' moved an energy of adsorption by up to 0.02 eV (1.4%), a wider cell (where the site was the same) by 0.03 eV (2.2%), and more held layers by 0.04 eV (3.0%), where the percentages are of those energies' mean size.", "method": "Plane-wave PAW DFT in our DFT code. rev-vdW-DF2 made the structures and vibrations, from starts that learned potentials proposed, and r²SCAN+rVV10, optB88-vdW and RPBE are single points on those structures. optB88-vdW is close kin to rev-vdW-DF2, so their agreement shows little, and RPBE has no dispersion, so it binds large fragments too weakly. A star marks what is adsorbed. Each fragment is alone in its cell on a clean face, where a film that grows is crowded and rough. Energies are electronic, with no zero-point energy unless they say so. The slab is Cu64, with its lowest 32 atoms held, in a cell of 0.90 nm² by 22.5 Å, with a dipole correction. Its k-mesh is 2×2 shifted for structures and 4×4 shifted for energies, which are extrapolated from a Gaussian smearing of 0.2 eV. Each energy had a search for lower electronic states. rev-vdW-DF2's also tested for a magnet, and the other methods have spin only where it found one. Wavenumbers are with the slab held still, so by the reduced mass the stretch of a bond to one of its atoms is too low, by up to about half where that atom is much the lighter. Reactants and products are each at their lowest found, and apart, from runs that aren't among those timed here. Atoms count as bonded within 1.22 times the sum of their covalent radii plus 0.1 Å, and hollows of different stacking aren't told apart.", "search": "The learned potential PET-MAD began 108 scans and 240 guesses with the bonds half made, and refined the lowest. Another learned potential climbed from 32 copies of the lowest tops. DFT tried 2 of the lowest paths, and a lower one may exist. Moves between sites and conformers are taken to be faster than the step. One calculator jumped between all these structures, which is the likely cause of any warning on its trajectory's energy. This is a second and harder search, whose top is given in place of the first one's.", "known_errors": ["Against 15 barriers of small molecules on Ru, Rh, Ir and NiAl, derived from measurements (three are those of functionals that match molecular beams, one of them RPBE), the mean absolute error was 0.41 eV (46% of the mean size) in rev-vdW-DF2, 0.50 (55%) in r²SCAN+rVV10, 0.35 (39%) in optB88-vdW and 0.16 (18%) in RPBE. On average rev-vdW-DF2 put the 7 from the gas 0.56 eV (77%) too low, the 5 splittings on the surface 0.29 eV (31%) too low and the 3 recombinations 0.28 eV (22%) too high. In rev-vdW-DF2, 29 differences between them of over 0.2 eV (0.87 on average) were 58% off, and 86% had the right sign. So rev-vdW-DF2 missed our pass mark (0.2 eV and 25%, with differences under 50% off and 85% right in sign). RPBE met it. Trends between faces are barely tested. No measured case had a halogen, a precursor or a large ligand, or was on Mo or a silicide.", "A random 162 steps were searched again on PET-MAD alone, about three times as hard and from another seed. In rev-vdW-DF2 its top was over 0.1 eV lower (about 14% of a typical barrier) in 24, and that much higher in 11. Only 10 of the lower ones were converged saddles that lead to the products, and those were at most 0.5 eV lower.", "As a test of the program alone, VASP made r²SCAN+rVV10 single points on the same structures for 1099 steps of smaller fragments without spin. Its barriers differed from our DFT code's by a mean 0.004 eV (0.6% of their mean size), and by at most 0.03."], "outcome": "The top is a saddle that was converged on DFT's forces, with a negative curvature along its mode. DFT relaxations from its two sides gave the structures before and after it. Those could stop at 0.05 eV/Å, so either may be a shelf and no true minimum.", "top_above_the_reactants_eV": {"rev-vdW-DF2": 2.12, "r²SCAN+rVV10": 2.05, "optB88-vdW": 2.15, "RPBE": 2.37, "range": "0.32 eV, 15% of their mean size (0.10 eV without RPBE)"}, "reaction_energy_eV": {"rev-vdW-DF2": 1.35, "r²SCAN+rVV10": 1.2, "optB88-vdW": 1.38, "RPBE": 1.56, "range": "0.36 eV, 26% of their mean size (0.18 eV without RPBE)", "signs": "agree"}, "rates": {"about": "By transition-state theory, at kT/h over the highest in free energy of the top and the two sides, with no tunnelling, diffusion or count of equivalent paths. Where two fragments meet, a constant is per site, and is to be multiplied by both coverages. The adsorbate's atoms vibrate harmonically on a rigid slab, with imaginary modes and those under 50 cm⁻¹ raised to that, which understates the entropy of what is loosely bound.", "°C": [200, 300, 400], "forward": {"rev-vdW-DF2_zero_point_change_to_the_top_eV": -0.08, "rev-vdW-DF2_prefactor_over_the_top_at_300_°C_per_s": "2.0e+12", "log10_rate_constant_per_s": {"rev-vdW-DF2": [-9.5, -5.6, -2.9], "r²SCAN+rVV10": [-8.7, -5.0, -2.4], "optB88-vdW": [-9.7, -5.8, -3.1], "RPBE": [-12.1, -7.8, -4.8], "range": [3.4, 2.8, 2.4], "range_without_RPBE": [1.0, 0.8, 0.7]}}, "backward": {"rev-vdW-DF2_zero_point_change_to_the_top_eV": -0.02, "rev-vdW-DF2_prefactor_over_the_top_at_300_°C_per_s": "8.7e+12", "log10_rate_constant_per_s": {"rev-vdW-DF2": [4.9, 6.3, 7.3], "r²SCAN+rVV10": [4.0, 5.6, 6.7], "optB88-vdW": [4.9, 6.4, 7.4], "RPBE": [4.5, 6.0, 7.1], "range": [0.9, 0.8, 0.7], "range_without_RPBE": [0.9, 0.8, 0.7]}}}, "in_rev-vdW-DF2": {"apart": {"COOH*": "O to 1 Cu; C to 1 Cu", "COH*": "C to 3 Cu", "O*": "O to 3 Cu"}, "along_the_path": {"before": {"eV_against_the_top_on_the_structures_mesh": -2.24, "parting_O1–C2_Å": 1.25, "bonded": "O to 1 Cu; C to 1 Cu"}, "top": {"eV_against_the_top_on_the_structures_mesh": 0.0, "parting_O1–C2_Å": 1.96, "bonded": "O to 3 Cu; C to 2 Cu"}, "after": {"eV_against_the_top_on_the_structures_mesh": -0.61, "parting_O1–C2_Å": 2.96, "bonded": "O to 3 Cu; C to 3 Cu"}}, "at_the_top": {"bonds_to_the_slab_Å": {"O1–Cu(s)": [1.93, 1.98, 1.99], "C2–Cu(s)": [1.9, 1.95]}, "own_bonds_Å": {"C2–O3": 1.31, "O3–H4": 0.98}, "bader_charge_e": -0.98, "bader_charges_e": {"O1": -0.9, "C2": 0.42, "O3": -1.1, "H4": 0.59}, "work_function_eV": {"clean": 5.02, "with_it": 4.59}, "d_band_centre_of_the_bonded_atoms_when_clean_eV": -2.44, "largest_move_of_a_slab_atom_Å": 0.21, "wavenumbers_cm-1": "387i 105 168 270 285 327 347 404 488 1116 1292 3551", "structure_Å": "O1 0.00 0.00 1.25; C2 -1.16 -1.58 1.41; O3 -1.04 -1.86 2.68; H4 -1.88 -1.69 3.15; Cu(s) 1.42 0.80 0.11; Cu(s) 0.26 -1.57 0.06; Cu(s) -1.24 0.87 0.05; Cu(s) -2.51 -1.40 0.08"}}, "run_times": ["a search for a fragment's poses with the learned potential PET-MAD (68 atoms): 2,053 s on 16 vCPUs (AMD EPYC 9755).", "a search for a step's saddles with the learned potential PET-MAD (68 atoms): 8,225 s on 16 vCPUs (AMD EPYC 9755).", "rev-vdW-DF2 search for a saddle and its ends in our DFT code, with the learned potential PET-MAD choosing the steps, 2 runs (68 atoms): 395 to 2,592 s each on 16 vCPUs (AMD EPYC).", "rev-vdW-DF2 relaxation of a slab in our DFT code (64 atoms): 33 s on 16 vCPUs (AMD EPYC).", "rev-vdW-DF2 single point on a slab in our DFT code, with a search for lower electronic states, 3 runs (64 to 68 atoms): 61 to 384 s each on 16 vCPUs (AMD EPYC, Intel Xeon, Intel Xeon 6975P-C).", "r²SCAN+rVV10 single point on a slab in our DFT code, with a search for lower electronic states, 2 runs (64 to 68 atoms): 156 to 260 s each on 16 vCPUs (AMD EPYC, Intel Xeon 6975P-C).", "optB88-vdW single point on a slab in our DFT code, with a search for lower electronic states, 2 runs (64 to 68 atoms): 51 to 79 s each on 16 vCPUs (AMD EPYC, Intel Xeon 6975P-C).", "RPBE single point on a slab in our DFT code, with a search for lower electronic states, 2 runs (64 to 68 atoms): 42 to 55 s each on 16 vCPUs (AMD EPYC, Intel Xeon 6975P-C).", "searches for saddles and their ends with a learned potential, and not DFT (68 atoms): 24 s on one shared H100.", "rev-vdW-DF2 force constants of an adsorbate by finite differences in our DFT code (68 atoms): 367 s on 16 vCPUs (Intel Xeon 6975P-C)."]}